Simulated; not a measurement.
{"series": "Scattering at Ru2Al3(110), with about 8 annealed adsorbed atoms on each nm²", "what_changes": "the element", "about": "These values are gathered from the members' own records, and the series may have further members that aren't given here. A pair of members is compared in the methods that have both. The methods disagree on it if two put it in opposite orders, each by more than any stated margin, and it's otherwise too close to tell if one is within that margin. Signs are counted likewise. A percentage is null where the mean size is within the margin. Agreement between methods doesn't show that they're right.", "quantities": [{"quantity": "drift_lost", "methods_and_checks": ["Plane-wave PAW DFT in the DFT code gave the probabilities with which the face reflects each Bloch state at the Fermi level of a half-infinite crystal into each other one. Boltzmann's equation then gave what that costs a current along the face, with the crystal's own band velocities and one mean free path for all states. Nothing is fitted. Structures were relaxed in r²SCAN (with rVV10 under a sheet), in cells about 1 nm wide, but for steps and ordered layers. A learned potential first relaxed any defects and roughness, and annealed or melted any cover that was laid at random, which may have ordered. All methods share those structures. Faces and their endings were chosen by their geometry, and not by their energies. drift_lost is 0 for a face that keeps every electron's velocity along it, and 1 for a diffuse one, and it passes 1 where electrons are turned back. One minus it is the specularity that gives a thick film the same resistivity under Fuchs' boundary condition on this crystal's own Fermi surface. That isn't the one that the free-electron formula would fit, nor the share that keeps its wavevector. The added resistivity times the thickness is for one such face on a film that is much thicker than the mean free path, and doesn't depend on that path. Both are means over the current's directions in the face, unless one is named. A point defect's cross-section is the rise in drift_lost over the flat bare face's, times the area for each defect. The atoms are frozen. Left out are roughness on scales beyond the cell, any conduction by surface states or by a covering layer itself, collisions while an electron lingers at the face, and a thin film's own quantised bands. This method missed its lab check. The main method differed from 14 measured rises in resistivity of thin single-crystal films, of 6 elemental metals, by a factor of 1.8 on average (all too low), with a guessed roughness or cover and the other face diffuse. In the one magnet it was over fourfold too low. It differed from 12 measured effects of covering or roughening a face by a factor of 2.0 on average, and on differences between one metal's covers did hardly better than predicting none. Nearly all of those measurements are from one laboratory. No compound has a firm check. Earlier calculations of scattering at faces missed too. For adsorbates in eight small cells, a cutoff of 570 eV, a thicker slab and a denser self-consistent mesh each moved drift_lost by at most 1.5%, four times the summed k-points by at most 3% (but one bare face's by 7%), and a deeper and finer relaxation by at most 6%. Cells 1.5 times as wide moved it by at most 3% for four rough faces and by +13% for an oxidised one, and raised four lone adsorbates' cross-sections by 0 to 23%. A smearing of 0.2 eV can itself change a face's reflections. Quantum wave packets, in tight-binding models fitted to DFT, were run on wide unrelaxed films 4 to 10 nm thick, with a lifetime of 15 fs. Their rise over the bulk's resistivity was the following multiple of this model's for the same finite film: 1.07 to 1.4 for rough Cu(111) and Cu(100), 1.4 to 1.6 for rough Rh(111), 1.6 to 2.4 for rough Mo(100), 0.8 to 0.9 for flat Cu(111), 1.2 to 1.3 for flat Rh(111), and 1.6 to 1.9 for flat Mo(100). On flat Cu(100) they gave a rise of 2 to 4%, where this model gives under 0.5%."], "members": [{"member": "flat and bare", "r²SCAN": 0.419, "PBEsol": 0.392, "LAK": 0.407}, {"member": "about 8 O atoms on each nm², laid at random and annealed", "note": "Its two samples' drift_lost differs by 0.09.", "r²SCAN": 0.769, "PBEsol": 0.777, "LAK": 0.781}], "agreement": {"margin": 0.02, "all methods": {"on_each_member's_sign": {"agree": 2, "disagree": 0}, "on_each_pair's_order": {"agree": 1, "disagree": 0}}, "PBEsol against r²SCAN": {"on_each_member's_sign": {"agree": 2, "disagree": 0}, "on_each_pair's_order": {"agree": 1, "disagree": 0}, "mean_difference": -0.0095, "mean_absolute_difference_as_percent_of_the_mean_size": 2.9, "mean_absolute_difference_in_changes_between_members_as_percent_of_their_mean_size": 10.0}, "LAK against r²SCAN": {"on_each_member's_sign": {"agree": 2, "disagree": 0}, "on_each_pair's_order": {"agree": 1, "disagree": 0}, "mean_difference": 0.0, "mean_absolute_difference_as_percent_of_the_mean_size": 2.0, "mean_absolute_difference_in_changes_between_members_as_percent_of_their_mean_size": 6.9}}}]}